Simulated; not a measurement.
{"formula": "MgCoGeO4", "space_group": "Imma", "property": "orbital make-up of the electronic states", "method": {"name": "r²SCAN+U (U = 2.3 eV on Co), with Löwdin's projections of the states", "program": "our DFT code", "known_error": "In our tests on eleven compounds of Cr to Ni, VASP's U, which acts on other orbitals than our DFT code's, gave the d states 1 to 9 points more of the valence edge, in one made the lowest empty state another band's, and moved the d states' centre up by up to 0.4 eV and the anion's p down by up to 0.6 in the five where those were compared, while another choice of orbitals often changes a share by 10 to 60% of itself."}, "notes": ["Our DFT code projects the states on free atoms' orbitals, made orthogonal by Löwdin's method, and our own script averages over energy, so counts and shares are approximate.", "A shell's centre is the mean energy of the middle 80% of its filled states, over all its element's atoms, and its marks are the means around their 10% and 90% points. Its count includes its share of the bonds, so a formally empty shell has one too.", "What a shell has below the lowest energy that is counted, as in the 2s bands of N, O and F, is left out, so its count can be short.", "Energies are from the valence-band top, and states are counted down to −12 eV, or −17 for Ge 4s. A shell may have gaps between its marks, so its centre is a mean and needn't be a level. Weight in a distant band can pull a mark far out, and the centre too.", "The U lowers the filled states of the shell that it acts on and raises the empty ones, so these figures depend on its size.", "The shares of the highest filled and the lowest empty state are means over any states that are degenerate with them. Those within 0.3 eV can differ, since a flatter band nearby can outweigh that state.", "The remaining notes are on the crystal's structure and ground state.", "In our tests on oxides, the gap in r²SCAN with a U missed measured ones by 0.5 eV on average, and was about as often too wide as too narrow.", "r²SCAN+U can choose the wrong magnetic order, or give one to a crystal that really has none."], "caution": "Some of these results are doubtful; see the notes after them.", "values": {"filled_shells": {"Co 3d": {"electrons_per_atom": 7.2, "centre_eV": -2.54, "lower_mark_eV": -5.6, "upper_mark_eV": -0.5}, "Ge 4s": {"electrons_per_atom": 0.6, "centre_eV": -8.56, "lower_mark_eV": -9.2, "upper_mark_eV": -6.4}, "Ge 4p": {"electrons_per_atom": 0.9, "centre_eV": -5.78, "lower_mark_eV": -6.8, "upper_mark_eV": -3.8}, "O 2p": {"electrons_per_atom": 5.2, "centre_eV": -3.89, "lower_mark_eV": -6.8, "upper_mark_eV": -1.7}}, "shares_within_0.3_eV_of_the_valence_band_top_percent": {"O 2p": 56, "Co 3d": 41, "the rest": 2}, "shares_within_0.3_eV_of_the_conduction_band_bottom_percent": {"Ge 4s": 19, "O 2p": 11, "Co 3d": 6, "Ge 4p": 1, "the rest": 63}, "shares_of_the_highest_filled_state_percent": {"O 2p": 58, "Co 3d": 40, "the rest": 2}, "shares_of_the_lowest_empty_state_percent": {"Ge 4s": 19, "O 2p": 8, "Co 3d": 6, "the rest": 67}}, "structure": {"cell": {"a": 5.84, "b": 5.854, "c": 8.58}, "sites": [["Mg", "4e", 0, 0.25, 0.611], ["Co", "4a", 0, 0, 0], ["Ge", "4c", 0.25, 0.25, 0.25], ["O", "8h", 0, 0.0278, 0.2499], ["O", "8i", 0.2409, 0.25, 0.0339]], "relaxed_in": "r²SCAN+U (U = 2.3 eV on Co)", "starting_structure": "a calculated one from the Alexandria database"}, "ground_state": {"method": "r²SCAN+U", "program": "our DFT code", "energy_above_hull_meV_per_atom": 38, "magnetic_order": "antiferromagnetic"}, "notes_on_the_results": {"notes": ["The rest of the states lies in shells that aren't named, such as most elements' outer s, or in no orbital, as between the atoms. At the conduction-band bottom it is so large that the named shells are a poor description. Most metals' empty p shells aren't projected on, so their neighbours' counts and shares take in part of that weight.", "The remaining notes are on the crystal's structure and ground state.", "The electrons with a U may settle in several states, and this is the lowest that a search found in this cell."]}, "run_times": {"this_property": ["Our DFT code, r²SCAN+U single point with density of states (28 atoms, 75 k-points, 700-point k-mesh for the density of states, spin-polarised): 81 s on 16 vCPUs (AMD EPYC)."]}}